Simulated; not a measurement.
{"formula": "Ba3Co2Sn7", "space_group": "Cmmm", "property": "electric field gradients and quadrupole couplings", "method": {"name": "r²SCAN", "program": "dft", "known_error": "In our tests on 74 crystals, none a known magnet or with a U, 83 quadrupole couplings lay typically 10% from the measured ones, but small ones can be far off, and in four salts with nearly degenerate d orbitals Fe's Mössbauer splittings were mostly 1.6 to 3 times too large."}, "notes": ["The gradients are for atoms at rest. Vzz is the tensor's principal value of largest size. A coupling is the size of eQVzz/h, for the isotope's tabulated quadrupole moment Q (Stone, IAEA, INDC(NDS)-0833, 2021). A site's number counts its element's sites in the structure's order.", "Spin–orbit coupling is left out, which can move the gradients at and beside Sn. In our tests it moved some heavy elements' by next to nothing, and Bi's in Bi₂Se₃ by over half.", "The gradients are those of the magnetic state, whose order, uneven filling of the orbitals or slight distortion can give a site a gradient or an asymmetry that the structure's symmetry forbids. Where it makes a site's atoms differ, the largest is given. An NQR line leaves out the hyperfine field of that order, which would split it.", "The remaining notes are on the crystal's structure and ground state.", "r²SCAN puts the magnetic metals Cr, Fe and Co too low in energy beside many of their compounds, so one that has been made can seem unstable, most of all where that element is among its competing phases. r²SCAN puts grey tin, the reference for Sn, about 0.1 eV per atom too far below white tin, the metal (against the real difference in Mehl et al., arXiv:2010.07168). So a metal's formation energy can be about 0.1 eV too high for each Sn atom, as our fit to measured intermetallics also finds, with a wide scatter. That changes its energy above the hull only where elemental Sn is a competing phase.", "r²SCAN can give a metal moments that are too large, or that the real one lacks, and can choose the wrong order."], "structure": {"cell": {"a": 4.761, "b": 28.662, "c": 4.918}, "sites": [["Ba", "2a", 0, 0, 0], ["Ba", "4j", 0, 0.3159, 0.5], ["Co", "4i", 0, 0.1279, 0], ["Sn", "2c", 0.5, 0, 0.5], ["Sn", "4i", 0, 0.2182, 0], ["Sn", "4i", 0, 0.4091, 0], ["Sn", "4j", 0, 0.0884, 0.5]], "relaxed_in": "r²SCAN", "starting_structure": "a calculated one from the Alexandria database"}, "values": {"sites": {"Ba1": {"Vzz_1e21_V_per_m2": 2.4, "asymmetry": 0.33, "isotope": "137Ba", "quadrupole_coupling_size_MHz": 13.7, "highest_NQR_line_MHz": 6.97}, "Ba2": {"Vzz_1e21_V_per_m2": 4.1, "asymmetry": 0.67, "isotope": "137Ba", "quadrupole_coupling_size_MHz": 23.4, "highest_NQR_line_MHz": 12.5}, "Co": {"Vzz_1e21_V_per_m2": -5.86, "asymmetry": 0.69, "Vzz_axis": "along a", "isotope": "59Co", "quadrupole_coupling_size_MHz": 59.6, "highest_NQR_line_MHz": 12.1}, "Sn1": {"Vzz_1e21_V_per_m2": 11.2, "asymmetry": 0.19}, "Sn2": {"Vzz_1e21_V_per_m2": 15.5, "asymmetry": 0.66}, "Sn3": {"Vzz_1e21_V_per_m2": 26.0, "asymmetry": 0.2}, "Sn4": {"Vzz_1e21_V_per_m2": 20.2, "asymmetry": 0.12}}}, "ground_state": {"method": "r²SCAN", "program": "dft", "energy_above_hull_meV_per_atom": 169, "magnetic_order": "antiferromagnetic"}, "notes_on_the_results": {"notes": ["By Löwdin's projections, Co's d orbitals hold 7.85 electrons, and dxy + dx²−y² − (dxz + dyz)/2 − dz² is −0.24, with z along the axis of Vzz. These counts move charge from anions to cations, so they compare only between sites with like neighbours, and to about 0.03 electron. A positive imbalance makes Vzz more positive, but uneven p orbitals, which aren't counted, often outweigh it.", "At Ba1, Ba2, Sn1, Sn2, Sn3 and Sn4, a coarser mesh of k-points may change the gradient by up to a quarter, or by 0.04 × 10²¹ V/m² where it is small."]}, "run_times": {"this_property": ["r²SCAN single point with electric field gradients, 2 runs (24 atoms, spin-polarised): 3.0 min (144 k-points) and 4.5 min (294 k-points) on 16 vCPUs (Intel Xeon).", "r²SCAN single point (24 atoms, 144 k-points, spin-polarised): 3.7 min on 16 vCPUs (Intel Xeon).", "Together these used 3.0 vCPU-hours."]}}